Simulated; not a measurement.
{"formula": "SiC", "space_group": "P3m1", "property": "a calculation that gave no result", "of": {"calculation": "a switching path"}, "method": {"name": "a switching path, for the crystal as relaxed in r²SCAN", "program": "Our DFT code for the ground state"}, "notes": ["The remaining notes are on the crystal's structure and ground state.", "The gap in r²SCAN is typically 20 to 30% too narrow, by our tests."], "caution": "The crystal's structure or ground state is in some doubt; see the notes after the results.", "structure": {"cell": {"a": 3.079, "c": 52.865}, "sites": [["Si", "1a", 0, 0, 0], ["Si", "1a", 0, 0, 0.0953], ["Si", "1a", 0, 0, 0.238], ["Si", "1a", 0, 0, 0.4285], ["Si", "1a", 0, 0, 0.5238], ["Si", "1a", 0, 0, 0.7142], ["Si", "1a", 0, 0, 0.8095], ["Si", "1b", "1/3", "2/3", 0.0477], ["Si", "1b", "1/3", "2/3", 0.1905], ["Si", "1b", "1/3", "2/3", 0.3333], ["Si", "1b", "1/3", "2/3", 0.4761], ["Si", "1b", "1/3", "2/3", 0.619], ["Si", "1b", "1/3", "2/3", 0.7619], ["Si", "1b", "1/3", "2/3", 0.9048], ["Si", "1c", "2/3", "1/3", 0.1429], ["Si", "1c", "2/3", "1/3", 0.2856], ["Si", "1c", "2/3", "1/3", 0.3809], ["Si", "1c", "2/3", "1/3", 0.5714], ["Si", "1c", "2/3", "1/3", 0.6667], ["Si", "1c", "2/3", "1/3", 0.8571], ["Si", "1c", "2/3", "1/3", 0.9524], ["C", "1a", 0, 0, 0.0357], ["C", "1a", 0, 0, 0.131], ["C", "1a", 0, 0, 0.2738], ["C", "1a", 0, 0, 0.4642], ["C", "1a", 0, 0, 0.5595], ["C", "1a", 0, 0, 0.7499], ["C", "1a", 0, 0, 0.8453], ["C", "1b", "1/3", "2/3", 0.0835], ["C", "1b", "1/3", "2/3", 0.2262], ["C", "1b", "1/3", "2/3", 0.3691], ["C", "1b", "1/3", "2/3", 0.512], ["C", "1b", "1/3", "2/3", 0.6548], ["C", "1b", "1/3", "2/3", 0.7977], ["C", "1b", "1/3", "2/3", 0.9406], ["C", "1c", "2/3", "1/3", 0.1786], ["C", "1c", "2/3", "1/3", 0.3213], ["C", "1c", "2/3", "1/3", 0.4166], ["C", "1c", "2/3", "1/3", 0.6071], ["C", "1c", "2/3", "1/3", 0.7024], ["C", "1c", "2/3", "1/3", 0.8928], ["C", "1c", "2/3", "1/3", 0.9881]], "relaxed_in": "r²SCAN", "starting_structure": "a calculated one from the Materials Project"}, "ground_state": {"method": "r²SCAN", "program": "our DFT code", "energy_above_hull_meV_per_atom": 0, "magnetic_order": "none"}, "notes_on_the_results": {"notes": ["The polarisation would be the change from a reference, a non-polar structure halfway to the reversed crystal, and each near one that DFT was given couldn't be relaxed, or changed too far as it relaxed. The search went on to far references, which take a large shear, or a shift of over 1.2 Å for some atom or 0.56 Å as a root mean square. A far one, in space group P-1, lies 180 meV per atom above the crystal. It gives no polarisation, since it has no gap, or one under 0.15 eV, in r²SCAN (whose gaps are usually too narrow). A far one, in space group P-1, lies 203 meV per atom above the crystal. It gives no polarisation, since it has no gap, or one under 0.15 eV, in r²SCAN (whose gaps are usually too narrow). Of six far references that were found, DFT was given only the two that a learned potential, PET-OMat, chose after relaxing each itself. No value here is the potential's.", "The remaining notes are on the crystal's structure and ground state.", "Another structure of this formula is level with the crystal within the error of its estimate. The estimate rests on a stored DFT result in VASP's r²SCAN, shifted by a fit to the scale of our DFT code's r²SCAN. Only the shift depends on a structure that a learned potential relaxed."]}, "run_times": {"this_calculation": ["Our DFT code, r²SCAN relaxation, 8 runs (42 atoms): from 30 s (144 k-points, 5 steps) to 98 s (64 k-points, 20 steps) on 16 vCPUs (AMD EPYC), summing to 9.1 min.", "Our DFT code, r²SCAN single point, 4 runs (42 atoms, 256 k-points): 30 to 57 s each on 16 vCPUs (AMD EPYC), summing to 2.9 min.", "The learned potential PET-OMat, screening of polarisation-switching paths (42 atoms, 6 paths): 82 s on 4 vCPUs (Intel Xeon).", "Together these used 3.3 vCPU-hours."]}}